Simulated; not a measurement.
{"formula": "Tl2BaTa2O7", "space_group": "I4/mmm", "property": "orbital make-up of the electronic states", "method": {"name": "r²SCAN, with Löwdin's projections of the states", "program": "our DFT code", "known_error": "In our tests on 61 crystals, our DFT code and VASP agreed within 0.05 eV on a centre and 1 point on a share nine times in ten, but another choice of orbitals often changes a share by 10 to 60% of itself, and typically moves a centre by 0.1 eV, or by 0.3 for an early metal's d and 0.7 for a metal's p."}, "notes": ["Our DFT code projects the states on free atoms' orbitals, made orthogonal by Löwdin's method, and our own script averages over energy, so counts and shares are approximate.", "A shell's centre is the mean energy of the middle 80% of its filled states, over all its element's atoms, and its marks are the means around their 10% and 90% points. Its count includes its share of the bonds, so a formally empty shell has one too.", "What a shell has below the lowest energy that is counted, as in the 2s bands of N, O and F, is left out, so its count can be short.", "Energies are from the valence-band top, and states are counted down to −12 eV, or −17 for Tl 6s and Ba 5p. A shell may have gaps between its marks, so its centre is a mean and needn't be a level. Weight in a distant band can pull a mark far out, and the centre too.", "The shares of the highest filled and the lowest empty state are means over any states that are degenerate with them. Those within 0.3 eV can differ, since a flatter band nearby can outweigh that state.", "The rest of the states lies in shells that aren't named, such as most elements' outer s, or in no orbital, as between the atoms. Most metals' empty p shells aren't projected on, so their neighbours' counts and shares take in part of that weight.", "The empty d shell of Ba is projected on for the shares, and not for the counts.", "The d shell of Ba is wide enough to take in part of the neighbours' states, so its weight in the filled states can be too high.", "These states are calculated without spin–orbit coupling, which would split Ba 5p, Ta 5d and Tl 6p.", "The remaining notes are on the crystal's structure and ground state.", "The gap in r²SCAN is typically 20 to 30% too narrow, by our tests."], "values": {"filled_shells": {"Tl 6s": {"electrons_per_atom": 1.8, "centre_eV": -3.29, "lower_mark_eV": -5.5, "upper_mark_eV": -0.6}, "Tl 6p": {"electrons_per_atom": 0.6, "centre_eV": -3.3, "lower_mark_eV": -5.4, "upper_mark_eV": -1.2}, "Ba 5p": {"electrons_per_atom": 5.9, "centre_eV": -10.4, "lower_mark_eV": -10.7, "upper_mark_eV": -8.3}, "Ta 5d": {"electrons_per_atom": 2.4, "centre_eV": -3.95, "lower_mark_eV": -5.6, "upper_mark_eV": -2.1}, "O 2p": {"electrons_per_atom": 5.0, "centre_eV": -2.49, "lower_mark_eV": -5.0, "upper_mark_eV": -0.8}}, "shares_within_0.3_eV_of_the_valence_band_top_percent": {"O 2p": 74, "Tl 6s": 22, "Ta 5d": 2, "Tl 6p": 1, "the rest": 2}, "shares_within_0.3_eV_of_the_conduction_band_bottom_percent": {"Ta 5d": 95, "O 2p": 3, "Ba 5d": 2, "the rest": 1}, "shares_of_the_highest_filled_state_percent": {"O 2p": 72, "Tl 6s": 24, "Ta 5d": 2, "Tl 6p": 1, "the rest": 2}, "shares_of_the_lowest_empty_state_percent": {"Ta 5d": 97, "Ba 5d": 3}}, "structure": {"cell": {"a": 4.001, "c": 23.264}, "sites": [["Tl", "4e", 0, 0, 0.1951], ["Ba", "2a", 0, 0, 0], ["Ta", "4e", 0, 0, 0.4066], ["O", "2b", 0, 0, 0.5], ["O", "4e", 0, 0, 0.327], ["O", "8g", 0, 0.5, 0.0861]], "relaxed_in": "r²SCAN", "starting_structure": "a calculated one, made by putting other elements into a structure from the Materials Project or the Crystallography Open Database and relaxing it with the learned potential PET-OMat"}, "ground_state": {"method": "r²SCAN", "program": "our DFT code", "energy_above_hull_meV_per_atom": 0, "magnetic_order": "none"}, "notes_on_the_results": {"notes": ["The highest energy at which Ba 5p holds most of the states is −10.19 eV, with no empty range between that and the next filled states."]}, "run_times": {"this_property": ["Our DFT code, r²SCAN single point with density of states, 2 runs (12 atoms, 7×7×7 k-mesh, 14×14×14 k-mesh for the density of states): 13 to 15 s each on 16 vCPUs (AMD EPYC).", "Of these, the runs added for the analysis of the shells (methods run: r²SCAN) used 3.5 vCPU-minutes.", "Of these, the runs added for the analysis of the band edges (methods run: r²SCAN) used 4.0 vCPU-minutes.", "A calculation may also rest on runs that weren't added for it."]}}